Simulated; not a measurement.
{"formula": "C24H18CuN2O8", "space_group": "P-1", "property": "Bader charges", "method": {"name": "r²SCAN+rVV10, with Bader's analysis of the density", "program": "our DFT code", "known_error": "In our tests on over 100 crystals, our DFT code's and VASP's mean charges of an element differed by 0.01 e in the median, and by about 0.3 e at most, in perchlorates, where our DFT code's match a calculation with all the electrons."}, "notes": ["Sites are numbered by element in the order of the structure's list, and are given only where an element's atoms differ by 0.05 e or more.", "A Bader charge is not an oxidation state: in a salt it's usually smaller, and in an alloy it also counts how the atoms share the space.", "Our own script averages the atoms' charges, and gives any maximum of the density on a bond between two like atoms of a non-metal or metalloid to those atoms.", "The remaining notes are on the crystal's structure and ground state.", "r²SCAN binds monovalent Cu in oxides too weakly against divalent Cu and the metal, by about 0.1 eV for each Cu atom in our test against measurement. So it makes Cu₂O unstable against CuO and Cu, though the real one is stable.", "Without a U, the gap in r²SCAN+rVV10 of a compound with moments on an open d shell can be several times too narrow.", "r²SCAN+rVV10 can choose the wrong magnetic order, or give one to a crystal that really has none."], "caution": "The crystal's structure or ground state is in some doubt; see the notes after the results.", "values": {"mean_charges_e": {"N": -1.32, "H": 0.21, "Cu": 1.2, "C": 0.31, "O": -1.23}, "charges_of_unlike_sites_e": {"H1": 0.11, "H2": 0.08, "H3": 0.09, "H4": 0.12, "H5": 0.08, "H6": 0.64, "H7": 0.07, "H8": 0.63, "H9": 0.06, "C1": 0.0, "C2": 0.55, "C3": 0.0, "C4": -0.01, "C5": 0.54, "C6": 0.0, "C7": 1.66, "C8": 0.55, "C9": -0.02, "C10": -0.01, "C11": -0.03, "C12": 0.55}, "mean_basin_volumes_Å3": {"N": 11.9, "H": 5.3, "Cu": 9.8, "C": 9.9, "O": 16.0}}, "structure": {"cell": {"a": 6.457, "b": 8.094, "c": 10.942, "alpha": 83.37, "beta": 77.25, "gamma": 76.56}, "sites": [["N", "2i", 0.042, 0.9871, 0.1739], ["H", "2i", 0.0294, 0.2509, 0.7891], ["H", "2i", 0.074, 0.2505, 0.5604], ["H", "2i", 0.097, 0.2422, 0.3777], ["H", "2i", 0.1197, 0.2227, 0.1526], ["H", "2i", 0.2476, 0.4496, 1.0032], ["H", "2i", 0.387, 0.0305, 0.8925], ["H", "2i", 0.387, 0.6226, 0.4413], ["H", "2i", 0.4757, 0.2225, 0.3169], ["H", "2i", 0.4839, 0.87, 0.3043], ["Cu", "1a", 0, 0, 0], ["C", "2i", 0.0078, 0.9972, 0.4319], ["C", "2i", 0.0068, 0.1434, 0.747], ["C", "2i", 0.0286, 0.1421, 0.6186], ["C", "2i", 0.063, 0.1307, 0.3472], ["C", "2i", 0.0781, 0.1214, 0.2204], ["C", "2i", 0.3307, 0.4316, 0.9067], ["C", "2i", 0.3309, 0.7424, 0.88], ["C", "2i", 0.3823, 0.2718, 0.8599], ["C", "2i", 0.3892, 0.5714, 0.8308], ["C", "2i", 0.4626, 0.6083, 0.3433], ["C", "2i", 0.4815, 0.2539, 0.7333], ["C", "2i", 0.502, 0.4494, 0.2951], ["O", "2i", 0.1836, 0.7696, 0.9782], ["O", "2i", 0.3329, 0.1369, 0.9378], ["O", "2i", 0.4246, 0.8567, 0.8183], ["O", "2i", 0.4391, 0.319, 0.3722]], "relaxed_in": "r²SCAN+rVV10", "starting_structure": "a measured one from the Crystallography Open Database"}, "ground_state": {"method": "r²SCAN+rVV10", "program": "our DFT code", "energy_above_hull_meV_per_atom": 224, "magnetic_order": "ferromagnetic", "kind_of_order_is_decided_in_this_method": false}, "notes_on_the_results": {"notes": ["The basins leave out 9% of the cell, where the density is under 0.001 electrons per bohr³.", "The remaining notes are on the crystal's structure and ground state.", "The magnetic order is undecided, since the lowest states are too close to rank with confidence."]}, "run_times": {"this_property": ["Our DFT code, r²SCAN+rVV10 single point with Bader charges (53 atoms, 96 k-points, spin-polarised): 1.7 min on 16 vCPUs (AMD EPYC)."]}}